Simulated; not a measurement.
{"title": "Diffusion of Fe through ScAl, by Al vacancies", "series": ["Fe in intermetallic compounds, on a host atom's site", "Guests in ScAl, on the Al site"], "method": "Plane-wave PAW DFT in our DFT code, in a neutral periodic cell of the ideal crystal, of fixed size, at 0 K, with no zero-point energy or spin–orbit coupling. The learned potential PET-OMat-S 1.0 proposed starting structures, and gives none of the values. r²SCAN relaxed them with quicker settings: a 2×2×2 k-mesh, a smearing of 0.2 eV, coarser grids, larger cores for a host's late metals, and plane waves that fade out around 390 eV. r²SCAN's energies are single points at those structures, on a 5×5×5 mesh (interpolated from a coarser one) with that cutoff at 510 eV and a search for lower electronic and magnetic states, and are extrapolated from a smearing of 0.1 eV to none. PBEsol, RPBE and optB86b-vdW gave single points on the coarse mesh, with spin only where r²SCAN has moments and with those structures stretched to each one's own lattice, and take r²SCAN's correction for the mesh.", "search": "The potential found 14 forms and tried 75 paths between them. r²SCAN then made 14 relaxations, screened the saddles that could matter by single points, and made 6 climbing-image elastic bands, from bent starts. No saddle's vibrations were calculated. The search allows one vacancy, within 6.1 Å of the guest, and at most one host atom on a wrong site, so it leaves out clusters of vacancies. This is diffusion through the perfect lattice, while in a real film grain boundaries are often much faster.", "definitions": "The migration barrier is the highest saddle of the lowest path found on which the guest can travel without end, over the defect's lowest form. The pair has to travel as a whole, so the vacancy must also get round the guest, or leave it and come back. A binding energy is positive where the two attract. The activation energies are the highest saddle over the lone guest on its site, with and without the cost of making the vacancy, and hold at low temperature while few guests are paired. But where a vacancy costs less than the binding energy, most guests on these sites are paired in equilibrium, so the one with equilibrium vacancies counts from the pair, and equals the migration barrier. Clusters aren't allowed for. A guest that prefers another sort of site has to pay that difference too. A removed host atom goes to a reservoir at either of two limits. Each is where the host meets that pure element (hexagonal close-packed Sc; face-centred cubic Al) or, if that comes first, where the other element's vacancies cost nothing. Each method has its own limits, which are named as in r²SCAN. These are outer bounds, which ignore antisites, the host's other compounds and any that the guest would form. A relaxation volume is by how much the defect would swell a free crystal, and directions are on the conventional cell's three axes.", "known_errors": "Against measurements, the main method's activation energies with equilibrium vacancies, taken at a pure element's chemical potential or midway between the two and not at these records' narrower limits, were 51% off on average (2.25 eV, and at worst 101% too high, for Mo in MoSi₂) for 10 cases in TiC, ZrC, NbC, NiAl, MoSi₂, TiSi₂, CoSi₂ and TiN, and 9 were too high. That misses our mark for the values. The other functionals erred alike. The cell's size and the search's limits explain a part. The rest, which wasn't tested, is probably that real samples are off stoichiometry, and diffuse by clusters of defects or along boundaries. So diffusion in a real film may be many decades faster. The barrier wasn't checked apart from the other terms. In tests, a final mesh 1.6 times as dense moved 9 barriers by 0.01 eV on average (0.4% of their size, and 0.03 eV at most), and 21 vacancies' formation energies by 0.03 eV on average (1.4% of their size, and 0.13 eV at most). Cells of twice the size moved 14 barriers by 0.09 eV on average (3.0% of their size, and 0.39 eV at most), and 12 vacancies' formation energies by 0.07 eV on average (2.3% of their size, and 0.29 eV at most). VASP in our DFT code's place moved 7 barriers by 0.01 eV on average (0.3% of their size, and 0.02 eV at most), and 4 vacancies' formation energies by 0.01 eV on average (0.3% of their size, and 0.02 eV at most). The search can miss a lower path or form. Of 53 routes that a test searched again, twice as hard and with other potentials, 4 ended with a saddle or a resting form over 0.1 eV lower, and 2 with one that much higher, by up to 23% of the barrier. Binding energies are less sure in proportion. The denser mesh moved 7 of them by 0.03 eV on average (9% of their size, and 0.06 eV at most), and the larger cells moved 10 by 0.04 eV (10%, and 0.14 eV at most).", "doubts": ["Some of these results are doubtful; see the notes after them."], "host": {"name": "ScAl", "structure": "CsCl type", "space_group": "Pm-3m (221)", "r²SCAN lattice constants, Å": [3.371, 3.371, 3.371], "r²SCAN bulk modulus, GPa": 81, "supercell": "108 sites, at least 14.3 Å from their images", "formation energy, eV per atom": {"r²SCAN": -0.49, "PBEsol": -0.47, "RPBE": -0.43, "optB86b-vdW": -0.48}, "r²SCAN mean Bader charges, e": {"Sc": 1.28, "Al": -1.28}, "r²SCAN chemical potentials, in eV from the pure elements'": {"Sc-rich": {"Sc": 0.0, "Al": -0.98}, "Al-rich": {"Sc": -0.98, "Al": 0.0}}}, "values": {"migration barrier, eV": {"r²SCAN": 2.8, "PBEsol": 2.75, "RPBE": 2.49, "optB86b-vdW": 2.63}, "vacancy's formation energy, eV": {"against pure Al": {"r²SCAN": 1.44, "PBEsol": 1.51, "RPBE": 1.24, "optB86b-vdW": 1.44}, "Sc-rich": {"r²SCAN": 0.45, "PBEsol": 0.58, "RPBE": 0.38, "optB86b-vdW": 0.49}, "Al-rich": {"r²SCAN": 1.44, "PBEsol": 1.51, "RPBE": 1.24, "optB86b-vdW": 1.44}}, "activation energy with equilibrium vacancies, eV": {"Sc-rich": {"r²SCAN": 3.26, "PBEsol": 3.19, "RPBE": 2.82, "optB86b-vdW": 3.0}, "Al-rich": {"r²SCAN": 4.24, "PBEsol": 4.12, "RPBE": 3.69, "optB86b-vdW": 3.95}}, "binding energy of the lowest pair, eV": {"r²SCAN": 0.0, "PBEsol": 0.14, "RPBE": 0.05, "optB86b-vdW": 0.12}, "activation energy at a fixed concentration of vacancies, eV": {"r²SCAN": 2.8, "PBEsol": 2.61, "RPBE": 2.45, "optB86b-vdW": 2.5}, "r²SCAN binding energy of a pair 5.84 Å apart, eV": -0.1, "the path's highest hop that moves the guest": {"in which": "an atom of Sc moves 1.82 Å and the guest moves 1.17 Å", "its top over the lowest pair, eV": {"r²SCAN": 2.08, "PBEsol": 2.21, "RPBE": 1.96, "optB86b-vdW": 2.18}}, "directions": "That barrier is for travel in all three dimensions.", "agreement": "r²SCAN, PBEsol, RPBE and optB86b-vdW put the migration barrier from 2.49 to 2.80 eV, a spread of 11% of r²SCAN's value."}, "rates": {"about": "Each is log₁₀ of a rate in s⁻¹, as ν exp(−E/kT) with that functional's energy. ν is 6.6 THz, the frequency in a sine-shaped well of the limiting hop's r²SCAN height, length and mass. That leaves out the entropy and the number of equivalent hops, which can add two or more decades, and an error of 0.1 eV is 0.75 decades at 400 °C.", "one pair's passages over the highest saddle": {"100 °C": {"r²SCAN": -25.0, "PBEsol": -24.4, "RPBE": -20.8, "optB86b-vdW": -22.7}, "400 °C": {"r²SCAN": -8.2, "PBEsol": -7.8, "RPBE": -5.8, "optB86b-vdW": -6.9}, "800 °C": {"r²SCAN": -0.3, "PBEsol": -0.1, "RPBE": 1.1, "optB86b-vdW": 0.5}}}, "the lowest form, in r²SCAN": {"form": "The guest is on a site of Al, 0.14 Å from its centre. Empty site: Al (3.5 Å from the guest).", "guest's nearest atoms' distances, Å": {"Sc": [2.77, 2.77, 2.77, 2.77, 2.89, 2.89, 2.9, 2.9], "Al": [3.15, 3.35, 3.36, 3.36, 3.36]}, "guest's Bader charge, e": -1.72, "guest's Bader volume, Å³": 25.7, "guest's moment, μB": 2.01, "relaxation volume, Å³": -8.8, "guest's moment in the other methods, μB": {"PBEsol": 0.0, "RPBE": 1.42, "optB86b-vdW": 0.0}, "atoms around the guest (x y z from it, Å)": "Sc -1.65 1.49 1.65; Sc -1.65 1.48 -1.65; Sc 1.65 1.48 1.65; Sc 1.65 1.48 -1.65; Sc -1.57 -1.85 1.57; Sc -1.57 -1.85 -1.57; Sc 1.57 -1.85 -1.57; Sc 1.58 -1.85 1.57; Al 0.00 3.15 0.00; Al -3.35 -0.17 0.00; Al 0.00 -0.17 3.35; Al 3.35 -0.17 0.00; Al 0.00 -0.17 -3.35"}, "the highest saddle, in r²SCAN": {"on a hop in which": "an atom of Al moves 3.39 Å", "that atom's nearest atoms' distances, Å": {"Sc": [2.65, 2.65, 2.65, 2.66]}, "guest's nearest atoms' distances, Å": {"Sc": [2.75, 2.75, 2.77, 2.78, 2.92, 2.92, 2.94, 2.95], "Al": [3.04, 3.33, 3.33, 3.42, 3.42]}, "guest's Bader charge, e": -1.55, "guest's Bader volume, Å³": 24.5, "guest's moment, μB": 2.2, "relaxation volume, Å³": 4.3, "guest's moment in the other methods, μB": {"PBEsol": 0.82, "RPBE": 1.7, "optB86b-vdW": 1.06}, "atoms around the guest (x y z from it, Å)": "Sc -1.71 -1.62 -1.42; Sc -1.71 1.62 -1.42; Sc 1.63 -1.72 -1.45; Sc 1.63 1.72 -1.45; Sc -1.48 1.57 1.96; Sc -1.48 -1.57 1.96; Sc 1.65 1.78 1.67; Sc 1.65 -1.77 1.69; Al 0.00 0.00 -3.04; Al 3.33 0.00 0.14; Al -3.31 0.00 0.36; Al -0.12 -3.42 0.18; Al -0.13 3.42 0.17"}, "path": {"about": "Energies here are r²SCAN's with the quicker settings, over form A, which is the lowest with the final ones. These hops can be repeated without end, and each round advances the guest by 1.95 Å along [1 1 1] on average.", "forms": {"A": {"energy, eV": 0.0, "form": "The guest is on a site of Al, 0.14 Å from its centre. Empty site: Al (3.5 Å from the guest)."}, "B": {"energy, eV": 0.09, "form": "The guest is on a site of Al, 0.05 Å from its centre. Empty site: Al (4.8 Å from the guest)."}, "C": {"energy, eV": 1.72, "form": "The guest is on a site of Sc, 0.26 Å from its centre. Empty or shared site: Al (2.7 Å from the guest). An atom of Sc (2.8 Å from the guest) stands on a site of Al."}, "D": {"energy, eV": 1.9, "form": "The guest lies off the sites, 0.97 Å from the nearest. Empty or shared sites: Sc (1.0 Å from the guest), Al (3.8 Å from the guest), Al (3.8 Å from the guest). An atom of Sc lies off the sites, 2.49 Å from the guest."}}, "hops": [{"from": "A", "to": "B", "in which": "an atom of Al moves 3.39 Å", "top, eV": 2.76}, {"from": "B", "to": "A", "in which": "an atom of Al moves 3.39 Å", "top, eV": 2.76}, {"from": "A", "to": "C", "in which": "the guest moves 2.74 Å and an atom of Sc moves 2.66 Å", "top, eV": 1.89}, {"from": "C", "to": "D", "in which": "an atom of Sc moves 1.82 Å and the guest moves 1.17 Å", "top, eV": 2.01}, {"from": "D", "to": "C", "in which": "an atom of Sc moves 1.82 Å and the guest moves 1.17 Å", "top, eV": 2.01}, {"from": "C", "to": "A", "in which": "the guest moves 2.74 Å and an atom of Sc moves 2.66 Å", "top, eV": 1.89}]}, "notes_on_the_results": {"doubts": ["With the highest saddle the whole cell distorts (its far half by 0.10 Å), so that energy may depend much on the cell's size.", "A host atom's hop limits the path, and atoms can take wrong sites well under its top. Cycles with two host atoms on wrong sites weren't tried, so the barrier is an upper bound."]}, "run_times": ["r²SCAN relaxation of the perfect supercell, in our DFT code (108 atoms): 83 s on 16 vCPUs (AMD EPYC).", "r²SCAN single points at the full cutoff, on the fine mesh with a search for lower electronic states, and on the coarse mesh, in our DFT code, 8 runs (107 to 108 atoms): 31 to 64 s each on one H100.", "single points in PBEsol, RPBE, optB86b-vdW, in our DFT code, 4 runs (107 to 108 atoms): 12 to 144 s each on one H100.", "relaxations of a reference crystal or molecule in each functional, in our DFT code, 8 runs (1 to 2 atoms): 6 to 23 s each on 8 vCPUs (AMD EPYC, AMD EPYC 9755, Intel Xeon).", "a search for forms and paths with the learned potential PET-OMat-S 1.0, which only proposes structures (107 atoms): 640 s on 8 vCPUs (Intel Xeon).", "a stretch of the search for the lowest path, which is many r²SCAN relaxations and elastic bands, in our DFT code (107 atoms): 546 s on one H100.", "a search for single sites' forms with the learned potential PET-OMat-S 1.0, which only proposes structures, 2 runs (107 to 108 atoms): 56 to 127 s each on 4 vCPUs (AMD EPYC, Intel Xeon).", "r²SCAN relaxations of one site, in our DFT code, 2 runs (107 to 108 atoms): 117 to 307 s each on 8 vCPUs (AMD EPYC, AMD EPYC 9755)."]}